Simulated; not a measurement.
{"formula": "Ba6InGa2", "space_group": "Immm", "property": "relaxed structure and formation energy", "method": {"name": "r²SCAN", "program": "dft", "known_error": "On alloys and other crystals with few anions or none in our tests, it missed measured formation enthalpies by 0.05 eV per atom and volumes by 1.5% on average. Its competing phases and elements may have used any of our builds. Put on one zero, their energies agreed within 0.13 meV per atom in nine of ten, but about one magnetic run in fifty ended in another state."}, "notes": ["A learned potential took the relaxation's first steps, and DFT finished it. No distortion of lower symmetry was looked for, except any that an order of spins or orbitals brings, so the crystal may be unstable against one.", "The hull is built from a list of measured and predicted phases of these elements, in the same method. Most of those were relaxed by a learned potential and then loosely by DFT, which in a few left the potential's cell as it was.", "The states at the Fermi level are averaged over about 0.1 eV.", "A label such as Ba1 counts that element's sites, in the structure's order.", "The formation energy is relative to bcc Ba, tetragonal In and α-Ga.", "Our list of phases has no other structure of this formula, so none was compared."], "caution": "Some of these results are doubtful; see the notes after them.", "structure": {"cell": {"a": 11.258, "b": 11.768, "c": 12.134}, "sites": [["Ba", "8l", 0, 0.1867, 0.247], ["Ba", "8m", 0.3194, 0, 0.336], ["Ba", "8n", 0.2719, 0.1782, 0], ["In", "2a", 0, 0, 0], ["In", "2c", 0.5, 0.5, 0], ["Ga", "4g", 0, 0.3313, 0], ["Ga", "4j", 0.5, 0, 0.1015]], "relaxed_in": "r²SCAN", "before_relaxation": {"source": "a calculated one from the Alexandria database", "space_group": "Immm", "cell": {"a": 11.284, "b": 11.726, "c": 12.229}, "sites": [["Ba", "8l", 0, 0.1852, 0.2476], ["Ba", "8m", 0.3186, 0, 0.3354], ["Ba", "8n", 0.2728, 0.1775, 0], ["In", "2a", 0, 0, 0], ["In", "2c", 0.5, 0.5, 0], ["Ga", "4g", 0, 0.329, 0], ["Ga", "4j", 0.5, 0, 0.1047]]}}, "values": {"formation_energy_eV_per_atom": -0.34, "energy_above_hull_meV_per_atom": 38, "cohesive_energy_eV_per_atom": 2.6, "band_gap_eV": 0.0, "states_at_fermi_level_per_eV_per_atom": 0.89, "unenhanced_sommerfeld_coefficient_mJ_per_K2_per_mol_of_atoms": 2.09, "density_g_per_cm3": 4.46, "volume_Å3_per_atom": 44.65, "magnetic_order": "ferrimagnetic", "kind_of_order_is_decided_in_this_method": true, "net_moment_μB_per_formula_unit": 0.98, "dimensions_of_bonding": 3, "is_polar": false, "nearest_neighbours_Å": {"Ga–Ga": 2.46, "Ba–Ga": 3.45, "Ba–In": 3.71}, "neighbours": {"Ba1": "2 Ga at 3.45 and 4.12 Å, 2 In at 3.72 and 3.77 Å and 9 Ba at 4.29 to 4.39 Å", "Ba2": "3 Ga (2 at 3.47 and 1 at 3.50 Å), 8 Ba at 3.98 to 4.40 Å and 1 In at 4.11 Å", "Ba3": "3 Ga (2 at 3.54 and 1 at 3.55 Å), 1 In at 3.71 Å and 7 Ba at 4.19 to 4.40 Å", "In1": "8 Ba (4 at 3.71 and 4 at 3.72 Å)", "In2": "8 Ba (4 at 3.77 and 4 at 4.11 Å)", "Ga1": "8 Ba (2 at 3.45, 4 at 3.47 and 2 at 3.55 Å)", "Ga2": "1 Ga at 2.46 Å and 8 Ba (2 at 3.50, 4 at 3.54 and 2 at 4.12 Å)"}, "shortest_distances_of_other_pairs_Å": {"In–Ga": 3.9}, "lowest_mixture_of_other_formulas": [{"formula": "Ba8Ga7", "space_group": "P2_13", "share_of_atoms": 0.476, "formation_energy_eV_per_atom": -0.468, "structure_is_from": "the Materials Project"}, {"formula": "Ba28In11", "space_group": "Imm2", "share_of_atoms": 0.394, "formation_energy_eV_per_atom": -0.395, "structure_is_by_analogy": true}, {"formula": "Ba", "share_of_atoms": 0.13}], "energy_above_that_mixture_meV_per_atom": 38}, "notes_on_the_results": {"notes": ["DFT often gives a metal weak moments that the real one lacks, so this one's may not be real.", "In its magnetic order, a distortion shifts atoms by up to 0.03 Å, which is averaged out in the structure that is given."]}, "run_times": {"relaxation_and_ground_state": ["The learned potential PET-MAD, first guess at the structure, which DFT may not use (18 atoms): 13 s on 4 vCPUs (Intel Xeon).", "r²SCAN single point (18 atoms, 16 k-points, spin-polarised): 1.7 min on 4 vCPUs (Intel Xeon).", "r²SCAN single point, 7 runs (light settings): from 12 s (18 atoms, 72 k-points) to 6.8 min (72 atoms, 16 k-points, spin-polarised) on 16 vCPUs, summing to 11 min.", "r²SCAN relaxation, 9 runs (spin-polarised): from 84 s (18 atoms, 108 k-points, 2 steps) to 19 min (72 atoms, 15 k-points, 12 steps) on 16 vCPUs, summing to 56 min.", "r²SCAN single point with band energies (36 atoms, 63 k-points, bands at 42 k-points, spin-polarised): 4.0 min on 16 vCPUs (Intel Xeon).", "Together these used 19 vCPU-hours."]}}